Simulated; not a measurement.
{"formula": "Ti6RhGa", "space_group": "Amm2", "property": "relaxed structure and formation energy", "method": {"name": "r²SCAN", "program": "dft", "known_error": "On alloys and other crystals with few anions or none in our tests, it missed measured formation enthalpies by 0.05 eV per atom and volumes by 1.5% on average. Its competing phases and elements may have used any of our builds. Put on one zero, their energies agreed within 0.13 meV per atom in nine of ten, but about one magnetic run in fifty ended in another state."}, "notes": ["A learned potential took the relaxation's first steps, and DFT finished it. No distortion of lower symmetry was looked for, except any that an order of spins or orbitals brings, so the crystal may be unstable against one.", "The hull is built from a list of measured and predicted phases of these elements, in the same method. Most of those were relaxed by a learned potential and then loosely by DFT, which in a few left the potential's cell as it was.", "In our tests the cohesive energies of 22 transition metals missed by 0.4 eV per atom on average, and a compound carries its elements' errors in proportion.", "The states at the Fermi level are averaged over about 0.1 eV.", "A label such as Ti1 counts that element's sites, in the structure's order.", "The formation energy is relative to ω-Ti (lower in r²SCAN than its usual form), fcc Rh and α-Ga.", "Our list of phases has no other structure of this formula, so none was compared.", "r²SCAN can give a metal moments that are too large, or that the real one lacks, and can choose the wrong order."], "values": {"formation_energy_eV_per_atom": -0.345, "energy_above_hull_meV_per_atom": 78, "cohesive_energy_eV_per_atom": 4.89, "band_gap_eV": 0.0, "states_at_fermi_level_per_eV_per_atom": 0.71, "unenhanced_sommerfeld_coefficient_mJ_per_K2_per_mol_of_atoms": 1.68, "density_g_per_cm3": 5.87, "volume_Å3_per_atom": 16.26, "magnetic_order": "antiferromagnetic", "kind_of_order_is_decided_in_this_method": true, "net_moment_μB_per_formula_unit": 0.0, "dimensions_of_bonding": 3, "is_polar": true, "nearest_neighbours_Å": {"Ti–Rh": 2.68, "Ti–Ti": 2.71, "Ti–Ga": 2.72}, "neighbours": {"Ti1": "10 Ti at 2.72 to 3.11 Å, 2 Ga at 3.04 Å and 2 Rh at 3.15 Å", "Ti2": "10 Ti at 2.71 to 3.11 Å, 2 Rh at 3.14 Å and 2 Ga at 3.16 Å", "Ti3": "2 Rh at 2.70 and 2.88 Å, 10 Ti at 2.72 to 3.37 Å and 2 Ga at 2.74 Å", "Ti4": "2 Rh at 2.68 Å, 10 Ti at 2.71 to 3.45 Å and 2 Ga at 2.72 and 2.87 Å", "Rh": "12 Ti at 2.68 to 3.15 Å [distorted anticuboctahedron]", "Ga": "12 Ti at 2.72 to 3.16 Å"}, "shortest_distances_of_other_pairs_Å": {"Rh–Ga": 3.63}, "lowest_mixture_of_other_formulas": [{"formula": "Ti3Ga", "space_group": "P6_3/mmc", "share_of_atoms": 0.5, "formation_energy_eV_per_atom": -0.346, "structure_is_from": "the Materials Project"}, {"formula": "Ti2Rh", "space_group": "I4/mmm", "share_of_atoms": 0.375, "formation_energy_eV_per_atom": -0.667, "structure_is_from": "the Materials Project"}, {"formula": "Ti", "share_of_atoms": 0.125}], "energy_above_that_mixture_meV_per_atom": 78}, "structure": {"cell": {"a": 4.502, "b": 6.265, "c": 9.224}, "sites": [["Ti", "2a", 0, 0, 0], ["Ti", "2b", 0.5, 0, 0.2328], ["Ti", "4d", 0, 0.2403, 0.7357], ["Ti", "4e", 0.5, 0.2243, 0.5064], ["Rh", "2a", 0, 0, 0.4694], ["Ga", "2b", 0.5, 0, 0.7781]], "relaxed_in": "r²SCAN", "before_relaxation": {"source": "a calculated one from the Alexandria database", "space_group": "Amm2", "cell": {"a": 4.489, "b": 6.287, "c": 9.243}, "sites": [["Ti", "2a", 0, 0, 0], ["Ti", "2b", 0.5, 0, 0.214], ["Ti", "4d", 0, 0.2414, 0.7298], ["Ti", "4e", 0.5, 0.2207, 0.4997], ["Rh", "2a", 0, 0, 0.4602], ["Ga", "2b", 0.5, 0, 0.7729]]}}, "run_times": {"relaxation_and_ground_state": ["The learned potential PET-MAD, first guess at the structure, which DFT may not use (8 atoms): 10 s on 4 vCPUs (Intel Xeon).", "r²SCAN single point, 4 runs (8 atoms, spin-polarised): from 1.7 min (72 k-points) to 7.1 min (240 k-points, light settings) on 4 vCPUs (Intel Xeon), summing to 17 min.", "r²SCAN relaxation, 3 runs (8 steps): from 9 s (8 atoms, 288 k-points) to 64 s (16 atoms, 140 k-points, spin-polarised) on 16 vCPUs, summing to 1.7 min.", "r²SCAN single point, 21 runs (8 atoms): from 16 s (240 k-points, light settings) to 75 s (672 k-points) on 4 vCPUs (Intel Xeon), summing to 17 min.", "r²SCAN single point, 5 runs (16 atoms, spin-polarised): from 11 s (120 k-points, light settings) to 84 s (128 k-points, light settings) on 16 vCPUs, summing to 3.0 min.", "r²SCAN single point with band energies (16 atoms, 336 k-points, bands at 170 k-points, spin-polarised): 2.3 min on 16 vCPUs (Intel Xeon).", "Together these used 4.2 vCPU-hours."]}}